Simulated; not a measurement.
{"formula": "AlAs", "crystal": "AlAs", "space_group": "F-43m", "property": "how much a point defect lowers the lattice thermal conductivity", "of": {"defect": "Cr on Al's site", "site": "4a (0, 0, 0)", "charge": -1, "unpaired_electrons": 4, "guest's_distance_from_that_site_in_r²SCAN_Å": 0.01, "masses_amu": {"Cr": 52.0, "Al": 27.0}, "1e20_per_cm3_as_percent_of_the_atoms": 0.23}, "series": ["Defects on Al's site in AlAs, at a charge of −1, as scatterers of heat", "Cr on Al's site in AlAs, at each charge, as a scatterer of heat", "Cr on Al's site in different crystals, at a charge of −1, as a scatterer of heat"], "method": {"programs": "VASP 6.6.1 for the forces, phono3py 4.13 for three-phonon scattering and the Boltzmann equation, FourPhonon 1.3 for four-phonon scattering, and our own scripts for the sum over the three lowest branches, isotope scattering (by Tamura's formula), relaxations, force constants and T-matrix", "steps": ["The defect's spin and starting structure were taken from a separate search of ours in VASP, among several structures. By that search's energies in r²SCAN, set against HSE06's band edges, this is its stable charge for Fermi levels from 1.32 to 2.09 eV above the valence-band top, in a gap of 2.09 eV.", "It was relaxed in r²SCAN in supercells of 64 and 216 sites, and from r²SCAN's structure in HSE06 and in PBEsol in 64, each at that method's own lattice constants, in a uniform background charge, with its spin held. Since one k-point can distort a defect in the small supercell, r²SCAN relaxed it there with 4 symmetric ones, and the force that one alone then leaves was taken out of the other two methods' relaxations. Its distances and stretching constants are given for the large supercell in r²SCAN, and for the small one in the other two. ", "In each of those, force constants were calculated for the guest and its first neighbours, and for any far-moved or spin-bearing atoms and their neighbours, by moves of ±0.02 Å, with symmetry used for equivalent atoms. In r²SCAN's small supercell that was done for the nearest 17 atoms, out to about the second neighbours, and every method takes the outer ones' part from there. HSE06 and PBEsol take the change from the small supercell to the large one from r²SCAN. Further out, to about 11 Å, the change in the force constants comes from the defect's strain and the pure crystal's third-order constants.", "Each phonon's rate of scattering is the T-matrix's, which holds to all orders for one defect in an endless crystal (after Mingo and others, 2010). It's averaged over the defect's orientations, multiplied by the concentration, and added to the phonon's other rates. A rate that is given for a frequency is a weighted mean over the phonons within about 12% of it, each scaled to it as the fourth power (or within about 20% and as the square, for the pure crystal's). So near a sharp resonance it can be far from the rate at that very frequency. Mass and bonds interfere, so their separate parts don't add up to the whole. A resonance here is a frequency at which one scattering channel's phase shift rises through an odd multiple of π/2, where that channel scatters as strongly as it can. It may be sharp or very broad, and is counted only if the shift goes on by at least 0.1π before it falls back. The shifts are found with the crystal's spectrum smoothed over about 0.2% of its highest frequency, so a resonance that needs a sharper feature of that spectrum, such as a flat band's edge, isn't counted. In 200 tests on coarser grids of frequencies and wavevectors, 96% gave the same result within 3%. In the others the lowest resonance moved by up to 60%, or was found on only one grid.", "The pure crystal was relaxed in each method, at 0 K and with no thermal expansion. HSE06's was relaxed in r²SCAN with the hybrid's change in the forces and stress added, as found in a supercell of 64 atoms.", "Its harmonic force constants come from moving each atom by ±0.02 Å, in r²SCAN in a supercell of 216 atoms. HSE06's and PBEsol's are those, plus the method's own difference from r²SCAN in 64 atoms. Each supercell has one k-point, away from Γ, and a cutoff of 420 eV. The dipoles' long-range part has VASP's Born charges in PBEsol, and the electronic permittivity in r²SCAN from our DFT code. It's multiplied by 0.99 in HSE06 and 0.89 in PBEsol, as fitted to their distant force constants.", "Its third- and fourth-order constants were fitted to the forces in small, randomly shaken supercells, in r²SCAN and in PBEsol. HSE06 has no fit of its own. It takes r²SCAN's, with the third order multiplied by 1.01, the ratio of the two methods' cubic forces in one shaken supercell.", "The conductivity is the lattice's alone, with three-phonon, four-phonon and natural isotope scattering, and is a mean over directions unless one is named. Relaxation times were summed over a mesh of 29,791 wavevectors, except in the three lowest branches, which our own script summed over 6,000 distinct ones that crowd towards Γ. There the three- and four-phonon rates are interpolated, with the three-phonon ones near Γ calculated on meshes two and four times as fine. For longer waves than were calculated, both are taken to fall as the square of the frequency. What the full solution of the Boltzmann equation adds to the relaxation times' result was taken from a mesh of 9,261 wavevectors, and the tunnelling between branches was added."], "known_error": "This method missed our pass mark against measurements at 300 K. For 11 impurities that give few free carriers, r²SCAN's added thermal resistivity is typically off by a factor of 1.6, either way, where the mark was 1.5. The worst three are off by 2.5 to 3, and the conductivity itself typically by 22%. Of 21 pairs of their samples that differ clearly, 15 are in the right order. A twelfth impurity gave no result. It's much worse for dopants that give free carriers. For five in Si, 3C-SiC and GaN, the measured added resistivity is typically four times r²SCAN's, and can be far more, probably because the carriers' own scattering is left out. So these values aren't those of a crystal with that many free carriers. The change in the force constants is cut off beyond the nearest atoms, in every method alike. Against r²SCAN's own forces for a frozen sound wave, on ten dopants, that put the bonds' part of the scattering off by about 10% in the middle of the acoustic band, and by a typical factor of 1.5 (2.7 at worst) at the lowest frequencies tested, either way. Against published calculations of 12 defects, r²SCAN's added resistivity is within 40% for nine. For three shallow dopants it's about two to four times smaller than theirs, which we haven't explained."}, "results": {"r²SCAN": {"mean_conductivity_at_300_K_without_free_carriers_W_per_m_K": {"pure": 99.9, "1e17 per cm³": 98.8, "1e18 per cm³": 90.5, "1e19 per cm³": 59.9, "1e20 per cm³": 22.4, "1e21 per cm³": 5.7}, "defects_per_cm3_that_lower_it_by": {"a tenth": 1.1e+18, "half": 1.7e+19}, "with_1e20_defects_per_cm3": {"fall_at_300_K_percent": 78, "added_thermal_resistivity_at_300_K_m_K_per_kW": 35, "conductivity_at_300_K_with_part_of_the_scattering_W_per_m_K": {"the change of mass alone": 79.5, "the change of the bonds alone": 22.9}, "other_conductivities_W_per_m_K": {"at 200 K": {"pure": 173, "with_defects": 28.0}, "at 400 K": {"pure": 68.4, "with_defects": 18.9}, "at 600 K": {"pure": 39.9, "with_defects": 14.5}, "with boundaries that limit free paths to 20 nm, at 300 K": {"pure": 9.52, "with_defects": 6.32}, "with boundaries that limit free paths to 100 nm, at 300 K": {"pure": 27.6, "with_defects": 11.5}, "with boundaries that limit free paths to 1000 nm, at 300 K": {"pure": 68.7, "with_defects": 16.3}}, "below_which_half_of_the_heat_is_carried_by_relaxation_times_at_300_K": {"frequency_THz": {"pure": 2.5}, "free_path_nm": {"pure": 350}}, "mean_scattering_rates_of_phonons_at_300_K_per_ns": {"0.5 THz": {"by_the_defects": 0.4, "by_their_mass_alone": 0.0018, "by_their_bonds_alone": 0.4, "in_the_pure_crystal": 1.0}, "1 THz": {"by_the_defects": 14, "by_their_mass_alone": 0.033, "by_their_bonds_alone": 14, "in_the_pure_crystal": 3.3}, "1.5 THz": {"by_the_defects": 210, "by_their_mass_alone": 0.22, "by_their_bonds_alone": 200, "in_the_pure_crystal": 4.8}, "2 THz": {"by_the_defects": 200, "by_their_mass_alone": 1.2, "by_their_bonds_alone": 180, "in_the_pure_crystal": 7.1}, "3 THz": {"by_the_defects": 84, "by_their_mass_alone": 9.7, "by_their_bonds_alone": 80, "in_the_pure_crystal": 18}, "4 THz": {"by_the_defects": 71, "by_their_mass_alone": 6.1, "by_their_bonds_alone": 66, "in_the_pure_crystal": 54}}}, "lowest_resonance": {"frequency_THz": 1.5}, "the_guest's_neighbours": [{"to": "3 As", "distance_Å": 2.5, "stretching_constant_eV_per_Å2": 5.4}, {"to": "1 As", "distance_Å": 2.51, "stretching_constant_eV_per_Å2": 5.1}], "Al's_neighbours_in_the_pure_crystal": [{"to": "4 As", "distance_Å": 2.46, "stretching_constant_eV_per_Å2": 5.8}], "principal_stiffnesses_against_moving_that_atom_alone_eV_per_Å2": {"Cr": [6.8, 9.0, 9.0], "Al in the pure crystal": [10.1, 10.1, 10.1]}}, "PBEsol": {"mean_conductivity_at_300_K_without_free_carriers_W_per_m_K": {"pure": 70.6, "1e17 per cm³": 69.8, "1e18 per cm³": 64.3, "1e19 per cm³": 45.4, "1e20 per cm³": 20.0, "1e21 per cm³": 5.83}, "defects_per_cm3_that_lower_it_by": {"a tenth": 1.2e+18, "half": 2.4e+19}, "with_1e20_defects_per_cm3": {"fall_at_300_K_percent": 72, "added_thermal_resistivity_at_300_K_m_K_per_kW": 36, "conductivity_at_300_K_with_part_of_the_scattering_W_per_m_K": {"the change of mass alone": 61.4, "the change of the bonds alone": 20.4}, "other_conductivities_W_per_m_K": {"at 200 K": {"pure": 122, "with_defects": 26.0}, "at 400 K": {"pure": 48.3, "with_defects": 16.5}, "at 600 K": {"pure": 28.2, "with_defects": 12.2}, "with boundaries that limit free paths to 20 nm, at 300 K": {"pure": 8.2, "with_defects": 5.57}, "with boundaries that limit free paths to 100 nm, at 300 K": {"pure": 21.5, "with_defects": 9.95}, "with boundaries that limit free paths to 1000 nm, at 300 K": {"pure": 47.8, "with_defects": 14.4}}, "below_which_half_of_the_heat_is_carried_by_relaxation_times_at_300_K": {"frequency_THz": {"pure": 2.1}, "free_path_nm": {"pure": 310}}, "mean_scattering_rates_of_phonons_at_300_K_per_ns": {"0.5 THz": {"by_the_defects": 0.39, "by_their_mass_alone": 0.0023, "by_their_bonds_alone": 0.39, "in_the_pure_crystal": 1.4}, "1 THz": {"by_the_defects": 15, "by_their_mass_alone": 0.044, "by_their_bonds_alone": 15, "in_the_pure_crystal": 3.4}, "1.5 THz": {"by_the_defects": 190, "by_their_mass_alone": 0.34, "by_their_bonds_alone": 170, "in_the_pure_crystal": 5.1}, "2 THz": {"by_the_defects": 140, "by_their_mass_alone": 2.7, "by_their_bonds_alone": 160, "in_the_pure_crystal": 14}, "3 THz": {"by_the_defects": 71, "by_their_mass_alone": 7.5, "by_their_bonds_alone": 68, "in_the_pure_crystal": 35}, "4 THz": {"by_the_defects": 59, "by_their_mass_alone": 5.7, "by_their_bonds_alone": 57, "in_the_pure_crystal": 43}}}, "lowest_resonance": {"frequency_THz": 1.5}, "the_guest's_neighbours": [{"to": "4 As", "distance_Å": 2.45, "stretching_constant_eV_per_Å2": 5.9}], "Al's_neighbours_in_the_pure_crystal": [{"to": "4 As", "distance_Å": 2.46, "stretching_constant_eV_per_Å2": 5.8}], "principal_stiffnesses_against_moving_that_atom_alone_eV_per_Å2": {"Cr": [7.1, 9.4, 9.6], "Al in the pure crystal": [9.6, 9.6, 9.6]}}}, "agreement": "At 300 K, 1e20 of these defects per cm³ lower the mean conductivity by 78% in r²SCAN and 72% in PBEsol. So the methods agree closely on the added resistivity, whose largest value is 1.03 times the smallest. Beside that of the Al that it replaces, the guest's mean stiffness is 18% lower in r²SCAN and 10% lower in PBEsol. In r²SCAN and PBEsol the change of the bonds alone scatters more than that of mass. The lowest resonance is at 1.5 THz in r²SCAN and 1.5 THz in PBEsol.", "structure": {"host": {"cell_in_Å": {"r²SCAN": {"a": 5.677}, "HSE06": {"a": 5.676}, "PBEsol": {"a": 5.682}}, "sites_in_r²SCAN": [["Al", "4a", 0.0, 0.0, 0.0], ["As", "4c", 0.25, 0.25, 0.25]], "starting_structure": "a measured one from the Crystallography Open Database"}, "the_guest's_place_in_r²SCAN_as_fractions_of_the_cell": [0.001, 0.999, 0.001], "nearby_atoms_in_r²SCAN_in_Å_from_the_guest_with_x_along_a_and_y_in_the_plane_of_a_and_b": [["Cr", 0.0, 0.0, 0.0], ["As", -1.37, 1.47, -1.47], ["As", 1.38, 1.49, 1.45], ["As", 1.38, -1.45, -1.49], ["As", -1.41, -1.47, 1.46], ["Al", 2.79, 0.04, 2.82], ["Al", 2.79, -2.82, -0.04], ["Al", -2.8, 0.03, -2.83], ["Al", -2.8, 2.83, -0.03], ["Al", 2.8, 2.85, 0.02], ["Al", -2.81, -2.83, 0.03], ["Al", 2.8, -0.02, -2.85], ["Al", -2.81, -0.03, 2.83], ["Al", -0.03, -2.86, 2.86], ["Al", 0.01, -2.86, -2.88], ["Al", 0.01, 2.88, 2.86], ["Al", -0.01, 2.87, -2.88]]}, "notes": {"on all the methods": ["These values are for this defect alone, spread at random, with no clusters or precipitates. The higher concentrations may be far more than the crystal can dissolve.", "A charged defect comes with free carriers or with other defects that balance its charge, and their own scattering is left out, as is any heat that carriers conduct. For a shallow dopant, the free carriers can scatter more than the dopant does.", "The charge's pull on the ions is included only within the supercell. In 16 tests in r²SCAN, carrying it on to 11 Å by Coulomb's law typically raised the added resistivity by about 10% (from −4 to +21%), so it's probably a little low here, unless other charges screen that pull. The rates at the lowest frequencies typically rose by half, and at most nearly threefold, while some others fell. In 56 more tests it moved the lowest resonance by over 10% in about a tenth, and at most by a factor of two.", "Scattering by the defect's spin, or by its hopping between equivalent distortions, is left out.", "Spin–orbit coupling is left out.", "In r²SCAN, the added resistivity at 1e20 per cm³ changes by 1.7% without the finest mesh of wavevectors, by relaxation times, and by 1.9% if the second neighbours' own force constants come from the strain alone.", "In the small supercell, one k-point leaves a force of up to 0.23 eV/Å in r²SCAN on the structure that was relaxed with several. So the defect feels its periodic images strongly there, and the other methods' differences from r²SCAN are less sure.", "The pure crystal's own force constants and scattering rates were calculated once beforehand, in 100 core-hours, which the runs below leave out.", "VASP prints its BRMIX warning once in a charged cell's first, rough run, since that starts from neutral atoms' density. That one is harmless."], "on PBEsol": ["Its highest filled level lies only 0.11 eV below the lowest empty one of that spin. The force constants are sensitive to that gap, and phonons may also scatter by exciting the electrons, which is left out."]}, "run_times": ["r²SCAN relaxation in VASP, 4 runs (64 to 216 atoms): 236 to 2,498 s each on 32 vCPUs (AMD EPYC, Intel Xeon).", "r²SCAN relaxation in VASP (64 atoms): 184 s on 16 vCPUs (Intel Xeon).", "r²SCAN force constants in VASP, 3 runs (64 atoms): 600 to 1,918 s each on 16 vCPUs (AMD EPYC).", "the change in the force constants, and the supercell's stability, 5 runs: 1 to 2 s each on 4 vCPUs (AMD EPYC, Intel Xeon).", "r²SCAN force constants in VASP, 4 runs (216 atoms): 3,035 to 3,844 s each on 32 vCPUs (AMD EPYC, Intel Xeon).", "the T-matrix, and the Boltzmann equation in phono3py, 3 runs: 384 to 439 s each on 16 vCPUs (AMD EPYC).", "the scattering's phase shifts, for any resonances, 3 runs: 78 to 84 s each on 16 vCPUs (AMD EPYC, Intel Xeon).", "HSE06 relaxation in VASP (64 atoms): 1,816 s on 16 vCPUs (AMD EPYC).", "HSE06 single point, with the orbitals' phases, in VASP (64 atoms): 688 s on 16 vCPUs (Intel Xeon).", "HSE06 force constants in VASP, 5 runs (64 atoms): 3,128 to 4,001 s each on 16 vCPUs (AMD EPYC, Intel Xeon).", "PBEsol relaxation in VASP (64 atoms): 279 s on 16 vCPUs (AMD EPYC).", "PBEsol force constants in VASP (64 atoms): 811 s on 16 vCPUs (AMD EPYC)."]}